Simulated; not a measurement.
{"material": "P6/mmm TaB₂(0001) on Pbam Ru₅Si₃(010)", "family": "joints between two conductors", "design": {"substrate": "Ru5Si3", "film": "TaB2", "fit": 1}, "method": "One abrupt interface between two stoichiometric slabs in vacuum, at 0 K, with the film strained to the substrate. Indices are on the axes of each space group's standard setting. Each crystal was relaxed beforehand in r²SCAN+rVV10 in VASP. The learned potential PET-MAD ranked its faces and endings, and with D3 chose the arrangement, and but for magnetic metals and some other magnets set the film's thinning and inner displacements and each slab's far face, which DFT holds as they are. r²SCAN+rVV10 in our DFT code (PAW, 480 eV, dipole correction) relaxed up to 6 Å on each side of the interface, and the same atoms of each slab alone, for up to three pairs of endings. The values are those of the pair with the highest work of separation less the cost of its two cuts, which is the potential's less what the bare slabs gain in DFT.", "check_against_measurements": {"summary": "The works were compared with published values for 30 pairs. The 6 pairs of solid elements, whose values rest on estimated surface energies, were 0.27 J/m² off (root mean square), but the 24 of a metal on a carbide, nitride or boride, mostly measured as liquid drops and then raised by 28% (the median by which the solid metals' calculated surface energies exceed their liquids' measured surface tensions), were 1.3 J/m² too high on average, and their differences hardly beat predicting none (1.15 against 1.26 J/m²). The work functions of 41 faces, nearly all of elements, were 0.31 eV off, and 0.11 eV too low on average. Works between other compounds, and the distance, are unchecked. About a fifth of the library was added after this comparison: most of its magnets, ordered alloys and semimetals, every crystal of over 24 atoms, and those with Pr, Nd or a noble gas.", "properties": {"work of separation": {"bar": "missed, with an error in a change of 1.18 J/m², against a bar of 0.45 and 1.44 for predicting no change", "least_change_taken_as_resolved": "1.45 J/m²"}, "contact potential": {"bar": "missed, with an error in a change of 0.41 eV, against a bar of 0.30 and 0.82 for predicting no change", "least_change_taken_as_resolved": "0.45 eV"}}}, "warnings": ["Nothing tests how far the two crystals would react in time, or whether this interface could be grown. Other faces, endings or oxygen contents can give very different values."], "substrate": {"formula": "Ru5Si3", "space_group": "Pbam", "lattice_lengths_A": [5.232, 9.775, 4.016], "face": "(010)", "cells_in_the_ending": 1, "outer_planes_before_relaxing": "RuSi, Ru at 1.2 Å, Ru at 1.6 Å, RuSi at 2.6 Å", "on_the_relaxed_bare_face": "each element's outermost atom lies at a depth of 0.0 Å for Ru and 0.1 Å for Si", "bare_work_function_eV": 4.71}, "film": {"formula": "TaB2", "space_group": "P6/mmm", "lattice_lengths_A": [3.082, 3.082, 3.31], "face": "(0001)", "cells_in_the_ending": 1, "outer_planes_before_relaxing": "Ta, B₂ at 1.7 Å", "on_the_relaxed_bare_face": "each element's outermost atom lies at a depth of 0.0 Å for Ta and 1.5 Å for B", "note": "The lattice lengths are the unstrained crystal's, and the bare levels the strained film's.", "bare_work_function_eV": 4.94}, "fit": "8 cells of TaB₂(0001) on 3 of Ru₅Si₃(010), with [1-100] along [100], in 63.0 Å² and 168 atoms; the film is strained by −2.0% and −2.3% in the plane and +2.1% along its normal", "values": {"work_of_separation_J_per_m2": 5.53, "shortest_distance_across_A": 2.47, "contact_potential_eV": 0.24}, "standard_errors": {"work_of_separation_J_per_m2": 0.11, "contact_potential_eV": 0.06, "shortest_distance_across_A": 0.04}, "definitions": {"work_of_separation_J_per_m2": "The energy to part the interface into two relaxed slabs, with the film still strained.", "shortest_distance_across_A": "The shortest distance between an atom of the substrate and one of the film.", "contact_potential_eV": "The film's work function less the substrate's, on the bare faces that join.", "standard_errors": "Rough allowances for tied endings, a field in a slab, charge in r²SCAN's bands or a semimetal's gap on the k-mesh. They aren't statistical, and leave out the method's own error."}, "search": ["the learned potential PET-MAD, with D3's dispersion, relaxed 48 placings of 6 pairs of endings, and has a work of separation of 5.67 J/m² for this one", "Ru₅Si₃ ends, before relaxing and in one cell of its face, in RuSi, Ru at 1.2 Å, Ru at 1.6 Å, RuSi at 2.6 Å", "TaB₂ ends, before relaxing and in one cell of its face, in Ta, B₂ at 1.7 Å"], "other_endings": ["in the same DFT with Ru₅Si₃ ending in RuSi, RuSi at 1.2 Å, Ru at 2.2 Å, Ru at 2.7 Å, which ranks 0.26 J/m² behind: contact potential +0.36 eV and work of separation 5.31 J/m², with a bare work function of 4.58 eV for Ru₅Si₃ and Ta–Ru nearest across (its joined cell's furthest atom, of Ru, moved 0.36 Å)", "in the same DFT with Ru₅Si₃ ending in RuSi, RuSi at 1.3 Å, RuSi at 2.5 Å, which ranks 0.75 J/m² behind: contact potential +0.17 eV and work of separation 5.05 J/m², with a bare work function of 4.77 eV for Ru₅Si₃ and Ta–Ru nearest across (its joined cell's furthest atom, of Si, moved 0.52 Å)", "another pair of endings ties with the first, in this ranking or in the potential's alone, so its values could have come first"], "bonding": "shortest distance across 2.47 Å (Ta–Ru, the film's atom first); contacts within 1.17 times their covalent radii and 0.7 Å of both atoms' shortest: Ta–Ru 25.4 per nm² at 2.47–3.14 Å, Ta–Si 14.3 per nm² at 2.63–2.98 Å", "structure": {"cell_A": [[0.0, 5.232, 0.0], [-12.049, 0.0, 0.0], [0.0, 0.0, 40.32]], "symbols": "Ru Si Ru Si Ru Ru Si Ru Ru Si Ru Si Ru Ru Si Ru Ru Si Ru Si Ru Ru Si Ru Ru Si Ru Si Ru Ru Si Ru Ru Si Ru Si Ru Ru Si Ru Ru Si Ru Si Ru Ru Si Ru Ru Si Ru Si Ru Ru Si Ru Ru Si Ru Si Ru Ru Si Ru Ru Si Ru Si Ru Ru Si Ru B B Ta B B Ta B B Ta B B Ta B B Ta B B Ta B B Ta B B Ta B B Ta B B Ta B B Ta B B Ta B B Ta B B Ta B B Ta B B Ta B B Ta B B Ta B B Ta B B Ta B B Ta B B Ta B B Ta B B Ta B B Ta B B Ta B B Ta B B Ta B B Ta B B Ta B B Ta B B Ta", "substrate_atoms": 72, "positions_from_the_learned_potential_A": [[-8.03, 2.48, 6.77], [-8.03, 5.19, 6.68], [-6.02, 4.42, 7.61], [-6.02, 2.0, 8.02], [-8.03, 0.78, 8.91], [-8.03, 3.41, 9.31], [-6.02, 4.58, 10.1], [-6.02, 1.75, 10.46], [-8.03, 5.22, 11.52], [-8.03, 2.62, 11.53], [-6.02, 3.48, 12.58], [-6.02, 0.68, 12.84], [-8.03, 1.79, 13.73], [-8.03, 4.41, 14.18], [-6.02, 3.25, 15.0], [-6.01, 0.8, 15.33], [-8.03, 2.63, 16.35], [-8.03, 5.14, 16.42], [-5.97, 4.28, 17.53], [-6.02, 1.85, 17.5], [-8.03, 0.85, 18.55], [-8.03, 3.46, 19.09], [-6.16, 4.86, 19.83], [-6.04, 2.11, 19.97], [-4.01, 2.48, 6.77], [-4.02, 5.19, 6.68], [-2.01, 4.42, 7.61], [-2.01, 2.0, 8.02], [-4.02, 0.78, 8.91], [-4.02, 3.41, 9.31], [-2.01, 4.58, 10.1], [-2.01, 1.75, 10.46], [-4.02, 5.22, 11.52], [-4.02, 2.62, 11.53], [-2.01, 3.48, 12.58], [-2.01, 0.68, 12.84], [-4.02, 1.79, 13.73], [-4.02, 4.41, 14.18], [-2.01, 3.23, 14.99], [-2.01, 0.77, 15.32], [-3.99, 2.61, 16.32], [-3.98, 5.17, 16.45], [-2.01, 4.26, 17.61], [-2.0, 1.79, 17.46], [-4.07, 0.95, 18.66], [-4.04, 3.68, 19.57], [-2.0, 5.06, 19.78], [-2.01, 2.16, 19.81], [-12.05, 2.48, 6.77], [-12.05, 5.19, 6.68], [-10.04, 4.42, 7.61], [-10.04, 2.0, 8.02], [-12.05, 0.78, 8.91], [-0.0, 3.41, 9.31], [-10.04, 4.58, 10.1], [-10.04, 1.75, 10.46], [-0.0, 5.22, 11.52], [-12.05, 2.62, 11.53], [-10.04, 3.48, 12.58], [-10.04, 0.68, 12.84], [0.0, 1.79, 13.73], [0.0, 4.41, 14.18], [-10.04, 3.25, 15.0], [-10.05, 0.8, 15.33], [-0.02, 2.61, 16.32], [-0.04, 5.17, 16.45], [-10.1, 4.28, 17.53], [-10.04, 1.85, 17.5], [-11.98, 0.94, 18.66], [-12.02, 3.67, 19.57], [-9.9, 4.86, 19.83], [-10.01, 2.11, 19.97], [-0.49, 2.71, 33.64], [-2.0, 1.83, 33.64], [-0.49, 0.96, 31.98], [-0.49, 2.71, 30.29], [-2.0, 1.84, 30.29], [-0.49, 0.96, 28.61], [-0.49, 2.71, 26.92], [-2.0, 1.84, 26.92], [-0.51, 0.96, 25.24], [-0.5, 2.7, 23.54], [-2.0, 1.82, 23.5], [-0.46, 0.97, 21.8], [-3.5, 2.71, 33.64], [-5.01, 1.83, 33.64], [-3.5, 0.96, 31.98], [-3.5, 2.71, 30.29], [-5.01, 1.84, 30.29], [-3.51, 0.96, 28.61], [-3.51, 2.71, 26.92], [-5.01, 1.84, 26.92], [-3.49, 0.96, 25.24], [-3.5, 2.7, 23.54], [-5.0, 1.83, 23.58], [-3.54, 0.97, 21.8], [-2.0, 0.09, 33.64], [-3.5, 4.45, 33.64], [-2.0, 3.58, 31.98], [-2.0, 0.09, 30.29], [-3.51, 4.45, 30.29], [-2.0, 3.58, 28.61], [-2.0, 0.09, 26.92], [-3.51, 4.45, 26.92], [-2.0, 3.58, 25.2], [-2.0, 0.11, 23.51], [-3.5, 4.47, 23.54], [-2.0, 3.58, 21.96], [-6.51, 2.71, 33.64], [-8.02, 1.83, 33.64], [-6.52, 0.96, 31.98], [-6.52, 2.71, 30.29], [-8.02, 1.84, 30.29], [-6.52, 0.96, 28.61], [-6.52, 2.71, 26.92], [-8.02, 1.84, 26.92], [-6.51, 0.96, 25.25], [-6.53, 2.72, 23.61], [-8.02, 1.85, 23.62], [-6.53, 0.97, 22.08], [-5.01, 0.09, 33.64], [-6.52, 4.45, 33.64], [-5.01, 3.58, 31.98], [-5.01, 0.09, 30.29], [-6.52, 4.45, 30.29], [-5.01, 3.58, 28.61], [-5.01, 0.09, 26.92], [-6.52, 4.45, 26.92], [-5.0, 3.58, 25.24], [-5.0, 0.09, 23.59], [-6.53, 4.44, 23.61], [-5.04, 3.59, 22.0], [-9.53, 2.71, 33.64], [-11.03, 1.83, 33.64], [-9.53, 0.96, 31.98], [-9.53, 2.71, 30.29], [-11.04, 1.84, 30.29], [-9.53, 0.96, 28.61], [-9.53, 2.71, 26.92], [-11.04, 1.84, 26.92], [-9.54, 0.96, 25.25], [-9.52, 2.72, 23.6], [-11.05, 1.83, 23.58], [-9.51, 0.97, 22.08], [-8.02, 0.09, 33.64], [-9.53, 4.45, 33.64], [-8.02, 3.58, 31.98], [-8.02, 0.09, 30.29], [-9.53, 4.45, 30.29], [-8.02, 3.58, 28.61], [-8.02, 0.09, 26.92], [-9.53, 4.45, 26.92], [-8.02, 3.58, 25.29], [-8.02, 0.06, 23.62], [-9.52, 4.44, 23.61], [-8.02, 3.59, 21.83], [-11.03, 0.09, 33.64], [-0.49, 4.45, 33.64], [-11.04, 3.58, 31.98], [-11.03, 0.09, 30.29], [-0.49, 4.45, 30.29], [-11.04, 3.58, 28.61], [-11.04, 0.09, 26.92], [-0.49, 4.45, 26.92], [-11.05, 3.58, 25.24], [-11.05, 0.09, 23.58], [-0.5, 4.47, 23.54], [-11.01, 3.59, 22.0]], "relaxed_positions_A": [[-8.03, 2.48, 6.77], [-8.03, 5.19, 6.68], [-6.02, 4.42, 7.61], [-6.02, 2.0, 8.02], [-8.03, 0.78, 8.91], [-8.03, 3.41, 9.31], [-6.02, 4.58, 10.1], [-6.02, 1.75, 10.46], [-8.03, 5.22, 11.52], [-8.03, 2.62, 11.53], [-6.02, 3.48, 12.58], [-6.02, 0.68, 12.84], [-8.03, 1.79, 13.73], [-8.03, 4.41, 14.18], [-6.02, 3.24, 14.99], [-6.01, 0.79, 15.36], [-8.03, 2.64, 16.34], [-8.03, 5.13, 16.44], [-5.96, 4.31, 17.57], [-6.01, 1.88, 17.51], [-8.03, 0.91, 18.55], [-8.03, 3.55, 19.13], [-6.19, 4.94, 19.88], [-6.07, 2.16, 20.01], [-4.01, 2.48, 6.77], [-4.02, 5.19, 6.68], [-2.01, 4.42, 7.61], [-2.01, 2.0, 8.02], [-4.02, 0.78, 8.91], [-4.02, 3.41, 9.31], [-2.01, 4.58, 10.1], [-2.01, 1.75, 10.46], [-4.02, 5.22, 11.52], [-4.02, 2.62, 11.53], [-2.01, 3.48, 12.58], [-2.01, 0.68, 12.84], [-4.02, 1.79, 13.73], [-4.02, 4.41, 14.18], [-2.01, 3.22, 14.97], [-2.01, 0.76, 15.35], [-4.0, 2.61, 16.33], [-3.98, 5.17, 16.47], [-2.01, 4.27, 17.62], [-2.01, 1.81, 17.49], [-4.07, 0.98, 18.7], [-4.05, 3.73, 19.67], [-2.01, 5.13, 19.79], [-2.01, 2.24, 19.85], [-12.05, 2.48, 6.77], [-12.05, 5.19, 6.68], [-10.04, 4.42, 7.61], [-10.04, 2.0, 8.02], [-12.05, 0.78, 8.91], [-0.0, 3.41, 9.31], [-10.04, 4.58, 10.1], [-10.04, 1.75, 10.46], [-0.0, 5.22, 11.52], [-12.05, 2.62, 11.53], [-10.04, 3.48, 12.58], [-10.04, 0.68, 12.84], [0.0, 1.79, 13.73], [0.0, 4.41, 14.18], [-10.04, 3.24, 14.99], [-10.05, 0.79, 15.36], [-0.02, 2.61, 16.33], [-0.04, 5.17, 16.47], [-10.11, 4.31, 17.57], [-10.05, 1.88, 17.51], [-11.99, 0.98, 18.7], [-12.01, 3.73, 19.67], [-9.87, 4.94, 19.88], [-9.99, 2.16, 20.01], [-0.49, 2.75, 33.72], [-2.0, 1.88, 33.72], [-0.5, 1.01, 32.06], [-0.5, 2.76, 30.37], [-2.0, 1.88, 30.37], [-0.5, 1.01, 28.69], [-0.5, 2.76, 27.0], [-2.0, 1.88, 27.0], [-0.52, 1.02, 25.31], [-0.5, 2.75, 23.58], [-2.0, 1.87, 23.54], [-0.46, 1.01, 21.8], [-3.51, 2.75, 33.72], [-5.01, 1.88, 33.72], [-3.51, 1.01, 32.06], [-3.51, 2.76, 30.37], [-5.02, 1.88, 30.37], [-3.51, 1.01, 28.69], [-3.51, 2.76, 27.0], [-5.02, 1.88, 27.0], [-3.49, 1.02, 25.31], [-3.51, 2.75, 23.58], [-5.01, 1.88, 23.63], [-3.55, 1.01, 21.8], [-2.0, 0.14, 33.72], [-3.51, 4.5, 33.72], [-2.0, 3.63, 32.06], [-2.0, 0.14, 30.37], [-3.51, 4.5, 30.37], [-2.0, 3.63, 28.69], [-2.0, 0.14, 27.0], [-3.51, 4.5, 27.0], [-2.0, 3.64, 25.28], [-2.0, 0.16, 23.57], [-3.5, 4.52, 23.58], [-2.0, 3.63, 21.98], [-6.52, 2.75, 33.72], [-8.03, 1.88, 33.72], [-6.52, 1.01, 32.06], [-6.52, 2.76, 30.37], [-8.03, 1.88, 30.37], [-6.52, 1.01, 28.69], [-6.52, 2.76, 27.0], [-8.03, 1.88, 27.0], [-6.51, 1.01, 25.35], [-6.54, 2.76, 23.66], [-8.03, 1.9, 23.67], [-6.53, 1.01, 22.14], [-5.01, 0.14, 33.72], [-6.52, 4.5, 33.72], [-5.02, 3.63, 32.06], [-5.01, 0.14, 30.37], [-6.52, 4.5, 30.37], [-5.02, 3.63, 28.69], [-5.02, 0.14, 27.0], [-6.52, 4.5, 27.0], [-5.01, 3.62, 25.32], [-5.01, 0.14, 23.64], [-6.53, 4.48, 23.67], [-5.05, 3.65, 22.04], [-9.53, 2.75, 33.72], [-11.04, 1.88, 33.72], [-9.53, 1.01, 32.06], [-9.53, 2.76, 30.37], [-11.04, 1.88, 30.37], [-9.53, 1.01, 28.69], [-9.53, 2.76, 27.0], [-11.04, 1.88, 27.0], [-9.54, 1.01, 25.35], [-9.52, 2.76, 23.66], [-11.05, 1.88, 23.63], [-9.52, 1.01, 22.14], [-8.03, 0.14, 33.72], [-9.53, 4.5, 33.72], [-8.03, 3.63, 32.06], [-8.03, 0.14, 30.37], [-9.53, 4.5, 30.37], [-8.03, 3.63, 28.69], [-8.03, 0.14, 27.0], [-9.53, 4.5, 27.0], [-8.03, 3.62, 25.38], [-8.03, 0.11, 23.68], [-9.52, 4.48, 23.67], [-8.03, 3.63, 21.82], [-11.04, 0.14, 33.72], [-0.5, 4.5, 33.72], [-11.04, 3.63, 32.06], [-11.04, 0.14, 30.37], [-0.5, 4.5, 30.37], [-11.04, 3.63, 28.69], [-11.04, 0.14, 27.0], [-0.5, 4.5, 27.0], [-11.05, 3.62, 25.32], [-11.05, 0.14, 23.64], [-0.51, 4.52, 23.58], [-11.0, 3.65, 22.04]], "largest_force_eV_per_A": 0.065}, "run_times": ["structure search with the learned potential PET-MAD and D3 (168 atoms): 237 s on 16 vCPUs (Intel Xeon).", "r²SCAN+rVV10 relaxation of a slab in our DFT code, 7 runs (72 to 168 atoms): 76 to 1,149 s each on 16 vCPUs (AMD EPYC, Intel Xeon).", "r²SCAN+rVV10 single point of a slab in our DFT code, 7 runs (72 to 168 atoms): 185 to 1,180 s each on 16 vCPUs (Intel Xeon)."]}